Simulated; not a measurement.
{"material": "amorphous Zn₅₀In₃₉Sn₁₁ oxide", "nominal_atomic_percent": {"In": 16.92, "O": 56.62, "Sn": 4.77, "Zn": 21.69}, "how_its_cells_were_made": "The learned potential PET-MAD-S 1.6 cooled 6 melts of about 98 atoms (starting temperature 2800 to 3500 K) at 61 to 77 K/ps, with its pressure corrected to DFT's, to 45% of their starting temperature, and then to 300 K in a few ps. VASP, in r²SCAN+rVV10 without spin, then relaxed each glass's atoms and volume at 0 K. Springs kept the hot anions from pairing. So fast a quench leaves more disorder than a real glass has, and the composition may really crystallise or unmix.", "cell": "Number 6 of 6. One cell's values scatter about the glass's.", "atoms_in_the_cell": {"In": 16, "O": 55, "Sn": 5, "Zn": 21}, "structure": {"method": "A learned potential's quench, last relaxed in r²SCAN+rVV10 by our DFT code.", "cubic_cell_side_angstrom": 10.863, "positions_angstrom": {"In": [[7.1, 5.25, 0.1], [8.88, 9.47, 4.58], [5.79, 10.48, 9.68], [6.67, 9.27, 2.19], [1.08, 10.65, 0.65], [2.06, 5.78, 7.57], [9.48, 7.39, 1.68], [7.27, 5.22, 7.6], [8.88, 10.68, 0.99], [5.76, 2.11, 1.33], [1.02, 8.84, 3.31], [10.15, 6.09, 5.31], [7.72, 8.72, 7.26], [9.56, 3.21, 6.46], [1.14, 5.48, 2.28], [6.98, 1.25, 6.75]], "O": [[10.28, 0.64, 10.4], [3.85, 3.71, 8.94], [3.77, 6.93, 6.74], [10.57, 4.02, 1.96], [6.56, 8.55, 9.16], [7.98, 10.63, 3.09], [8.15, 2.18, 5.23], [2.61, 1.15, 8.36], [8.12, 8.68, 0.7], [1.6, 1.92, 0.66], [8.42, 6.16, 9.58], [8.14, 5.75, 1.78], [9.47, 5.22, 7.34], [10.81, 4.11, 5.07], [9.49, 1.59, 1.88], [5.79, 4.49, 6.11], [9.5, 3.55, 10.07], [9.33, 9.18, 8.54], [10.84, 10.05, 4.61], [1.06, 4.29, 8.93], [5.29, 6.06, 0.85], [7.03, 3.08, 2.85], [0.0, 6.36, 0.37], [5.33, 6.47, 3.7], [10.56, 9.33, 1.65], [5.01, 1.68, 6.54], [2.1, 1.53, 5.22], [0.55, 6.95, 8.7], [6.76, 3.24, 10.76], [6.44, 7.1, 6.89], [8.3, 5.09, 4.53], [7.96, 8.04, 3.33], [10.67, 1.65, 7.29], [2.42, 4.16, 3.22], [1.12, 7.02, 6.05], [7.46, 10.24, 5.96], [5.78, 5.69, 9.14], [4.76, 8.81, 1.76], [4.24, 1.31, 2.62], [0.9, 9.95, 7.52], [9.28, 7.91, 6.02], [2.69, 6.15, 0.98], [7.74, 3.16, 7.67], [4.3, 9.46, 8.37], [2.19, 10.36, 2.42], [3.22, 9.91, 5.37], [6.75, 0.16, 0.77], [2.54, 3.98, 6.6], [4.34, 0.66, 10.73], [3.28, 6.64, 9.32], [2.09, 9.26, 10.44], [7.33, 0.67, 8.75], [2.62, 7.47, 3.51], [10.76, 6.9, 3.3], [4.05, 3.4, 0.7]], "Sn": [[10.58, 2.6, 0.56], [10.29, 5.37, 9.35], [4.93, 7.51, 8.36], [4.07, 5.06, 10.39], [4.09, 6.96, 2.24]], "Zn": [[7.21, 6.28, 3.49], [3.09, 0.43, 3.97], [6.78, 3.66, 4.71], [5.09, 6.21, 5.55], [0.8, 0.31, 5.97], [1.58, 7.4, 10.4], [8.86, 4.19, 2.81], [2.45, 10.03, 8.69], [2.89, 2.72, 2.1], [4.38, 3.43, 7.07], [10.28, 0.07, 8.49], [2.71, 8.11, 5.53], [8.27, 1.62, 3.41], [10.85, 8.25, 7.32], [8.4, 8.09, 9.81], [1.77, 3.43, 4.88], [3.36, 2.11, 9.93], [1.51, 2.69, 7.83], [3.86, 10.51, 1.42], [7.87, 2.42, 9.46], [3.51, 0.52, 6.63]]}}, "density": {"method": "The volume that VASP's r²SCAN+rVV10 gave after the learned potential's quench.", "known_error": "It was 4% from the measured density (root mean square) in 45 oxide glasses and dense films.", "g_per_cm3": 6.07}, "thermal_conductivity": {"method": "Calculated by the harmonic theory of Allen and Feldman, in r²SCAN+rVV10 without spin, by our plane-wave PAW DFT code. That relaxed the cell's atoms again at its volume, to 0.003 eV/Å, and found its force constants by perturbation theory, at 500 eV and Γ. They were interpolated to 4×4×4 wavevectors, with the long-ranged forces of the Born charges. A mode's diffusivity sums its couplings to the others by the heat flux, and we gave that sum's delta function a Gaussian's standard deviation of 0.95 meV, which is four spacings of the lower half of the modes. The modes have Bose–Einstein statistics, and the structure is frozen at every temperature. Anharmonicity, the long free paths of sound waves, any electrons' heat and a film's interfaces are left out.", "known_error": "It usually reads low, and it failed its check on films. For about 55 bulk oxide glasses at room temperature, it gave a median 0.8 of the measured value, and 0.65 to 1.1 for eight in ten. About a quarter of those were measured as diffusivities, which we multiplied by our own heat capacities. For 19 oxide and nitride films the median was 0.8 too, but that range was 0.5 to 1.6, and it predicted the changes between one laboratory's films no better than assuming none. In–Zn and In–Ga–Zn oxides read 0.45 to 0.75, and no oxide of Hf or Zr could be checked. Other temperatures are nearly unchecked, and the cold values can be much lower still, as Si₃N₄'s was at 100 K.", "at_300_k_w_per_m_k": 0.792, "along_x_y_and_z_at_300_k_w_per_m_k": [0.793, 0.846, 0.736], "by_temperature_w_per_m_k": {"100 K": 0.464, "150 K": 0.598, "200 K": 0.688, "250 K": 0.75, "300 K": 0.792, "400 K": 0.842, "500 K": 0.869, "600 K": 0.885}}, "dielectric_response": {"method": "Perturbation theory in r²SCAN+rVV10 by our DFT code, on a shifted 2×2×2 mesh, with the ions' part from the harmonic modes at Γ. One soft mode can dominate that part in a cell.", "known_error": "These weren't themselves checked against measurements. In 356 oxide cells both constants were a median 2% above those of a method in VASP, whose static constant erred by about 25% against measured oxides. That one was 1.6 to 1.8 times too high for five of nine films with much La or Zr, and only 0.4 to 0.6 of the four highest measured constants, those of Nb₂O₅, SrTa₂O₆, LaLuO₃ and a bismuth borate.", "electronic_dielectric_constant": 4.38, "static_dielectric_constant": 12.7, "mean_born_charges_e": {"In": 3.17, "O": -2.08, "Sn": 3.91, "Zn": 2.11}}, "run_times": ["r²SCAN+rVV10 relaxation, perturbation theory with a field and Allen–Feldman sums in our DFT code (97 atoms): 690 s on 16 vCPUs (AMD EPYC)."]}